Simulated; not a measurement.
{"molecule": "Cr(CO)5(SMe2)", "what": "How pentacarbonyl(dimethyl sulfide)chromium ionises, takes up an electron and breaks into ions, in the gas", "formula": "C7H6CrO5S", "ligands": {"CO": "carbonyl", "SMe2": "dimethyl sulfide"}, "about": "Each species is calculated as one molecule in vacuum, in its lowest form found. Molecules are chosen to fill series, and some have never been made.", "series": ["The ions of M(CO)5(SMe2), in the gas", "The ions of Cr(CO)5L (L neutral), in the gas", "Ions by the loss of CO from M(CO)5(SMe2), in the gas", "Ions by the loss of CO from Cr(CO)5L (L neutral), in the gas", "Ions by the loss of SMe2 from M(CO)5(SMe2), in the gas", "Ions by the loss of L from Cr(CO)5L (L neutral), in the gas"], "method": {"program": "PySCF 2.15.1, with density fitting. Our own code converges most of its orbitals, by direct minimisation, moves the atoms, and does some of its sums in a faster order.", "structures": "Relaxed in ωB97X-D3(BJ) and def2-TZVP (def2-SVP on C and H past 12 atoms), with core potentials beyond Kr, and with diffuse s and p functions for an anion. Differences of its forces gave the harmonic vibrations. Hirshfeld's charges and spins rest on spherical, spin-restricted Hartree–Fock atoms in their ground configurations, with fractional fillings.", "search": "A neutral's shapes, conformers and spins were searched with the learned potential OrbMol-v2, and then with DFT. Each ion was relaxed in its likely spins, first in def2-SVP, from the neutral's structure, from forms that the potential proposed and, with up to 8 atoms, from stretched and bent ones. It's the lowest form that any start reached, even if its bonds changed. Other isomers weren't searched for, and may lie lower. DFT then also relaxed Cr(CO)5(SMe2)⁻ and Cr(CO)4(SMe2)⁻ from the potential's forms with an S–C bond of the dimethyl sulfide broken. No neutral had such a start, so an affinity to one of those forms includes the energy of its change of bonds. Whatever its spin, such a further form is given only if, with the shared terms, it's over 0.05 eV below the first in ωB97M-V, and below it in another functional too.", "energies": "Differences of single points on those structures, with all electrons and scalar relativity (X2C), in x2c-TZVPPall with diffuse s, p and d functions (on H, x2c-TZVPall with a diffuse s). Each electronic state is the lowest found in ωB97X-D3(BJ), and the other methods start from it. Open shells are unrestricted, and so is a singlet where that was found to lower it. The main method is ωB97M-V, whose VV10 term is added after convergence, and B2GP-PLYP is a double hybrid. Each species has the spin that is lowest in ωB97M-V, unless all three other functionals put another lower. PBE0, and r²SCAN more so, tend to spread a hole or an extra electron too widely, which makes such ions too stable. An anion counts only if it holds its electron, in ωB97M-V and at its own structure, since the energy of one that doesn't depends on the basis.", "shared_terms": "Every method's value includes the same spin–orbit shift, from two-component X2C with Boettger's screening, in a split-valence basis, with 30% exact and 70% non-collinear Slater exchange, whose spin part is scaled where a transition metal's spin would otherwise change. In tests that scaling itself lowered a state by up to 0.14 eV (2% of an ionisation energy), and which states had it isn't recorded. The shift can also miss much of a degenerate level's lowering, which matters most in small radicals of heavy metals. Adiabatic values and thresholds are for 0 K, with the same unscaled zero-point energies. Vertical ones have none. An affinity is positive where the anion lies below the neutral.", "neutrals_whose_search_was_refined_in_PBE0-D3(BJ)_in_dft": ["Cr(CO)5(SMe2)", "Cr(CO)4(SMe2)", "CO", "Cr(CO)5", "Me2S"]}, "checks_against_measurements": ["On 24 measured vertical ionisation energies of transition metals' compounds (d⁰ and d¹⁰ halides and oxides, metallocenes and two carbonyls), ωB97M-V is off by a mean of 0.22 eV (2.3%), which passes the limit of 5% that was set beforehand, as do its trends. It had no case like this one, so this counts as unchecked.", "On 23 measured adiabatic ionisation energies of transition metals' compounds (small oxides, carbonyls, Cp compounds and three monofluorides), ωB97M-V is off by a mean of 0.22 eV (2.9%), which passes the limit of 5% that was set beforehand, as do its trends. It had no case like this one, so this counts as unchecked.", "On 36 measured adiabatic electron affinities of transition metals' compounds (mostly oxides and carbonyls, with only two halides), ωB97M-V is off by a mean of 0.20 eV (9.8%), which passes the limit of 12% that was set beforehand, as do its trends. It had no case like this one, so this counts as unchecked.", "On 14 measured vertical detachment energies (two thirds of them of metal halides' closed-shell anions), ωB97M-V is off by a mean of 0.13 eV (2.7%), but that is too few to judge. It gave no value for 1 more. Its mean signed error is -2.0%, and its largest is 0.22 eV. Its differences between related molecules are 17% off, and 5 of the 5 that are clearly not zero have the right sign. The other methods' mean errors are PBE0-D3(BJ) 11.1% on 14, r²SCAN-D4 15.0% on 14, B2GP-PLYP-D3(BJ) 5.4% on 14, CCSD(T) 1.2% on 14.", "On 16 measured thresholds of dissociative ionisation (of halomethanes, three hydrides and three carbonyls), ωB97M-V is off by a mean of 0.25 eV (2.1%), which passes the limit of 3% that was set beforehand, as do its trends. It had no case like this one, so this counts as unchecked.", "Vertical affinities and the other thresholds have no check of their own."], "check_of_the_search": "120 of these molecules, of up to 25 atoms, were drawn at random and calculated again from other starts, with twice the search. Of 63 main-group ones, 59 kept their ionisation energies and adiabatic affinity within 0.05 eV (about 0.5% of an ionisation energy), and in 1 a value changed by over 0.2 eV or only one search found the ion. Of 57 with a transition metal, 54 kept their ionisation energies and adiabatic affinity within 0.05 eV (about 0.5% of an ionisation energy), and in none a value changed by over 0.2 eV or only one search found the ion.", "check_in_a_second_code": "Psi4 1.11 repeated ωB97M-V's single points for 56 small molecules drawn at random, from its own first guess and with no search for the electronic state. Of 99 adiabatic ionisation energies and affinities, 88 agree within 0.02 eV (about 0.2% of an ionisation energy, or 1% of an affinity), and 9 differ by over 0.1 eV. In 8 of those Psi4's total energies are the higher, as they would be if it stopped in a higher state. The median difference is 0.3 meV. ", "doubts": ["Some of these results are doubtful; see the notes after them."], "ionisation": {"vertical_ionisation_energy": {"eV": {"ωB97M-V": 7.28, "PBE0-D3(BJ)": 7.51, "r²SCAN-D4": 7.69, "B2GP-PLYP-D3(BJ)": 8.41}, "agreement": "They agree on its sign, and span 1.13 eV (16% of ωB97M-V's).", "of_which_eV": {"spin–orbit": 0.0}}, "adiabatic_ionisation_energy": {"eV": {"ωB97M-V": 6.86, "PBE0-D3(BJ)": 7.26, "r²SCAN-D4": 7.54, "B2GP-PLYP-D3(BJ)": 8.34}, "agreement": "They agree on its sign, and span 1.48 eV (22% of ωB97M-V's).", "of_which_eV": {"zero-point": -0.05, "spin–orbit": 0.0}}, "the_ion's_relaxation_from_the_neutral's_structure_in_ωB97M-V_eV": -0.37, "the_orbital_that_is_emptied_in_ωB97M-V": {"percent_on": {"Cr 3d": 69, "O 2p": 15, "C 2p": 11}, "rms_radius_Å": 1.7, "without_that_electron_it_is_a": "doublet"}}, "attachment": {"adiabatic_electron_affinity": {"the_ion_is": "loosely held pieces", "eV": {"ωB97M-V": 0.8, "PBE0-D3(BJ)": 1.01, "r²SCAN-D4": 1.19, "B2GP-PLYP-D3(BJ)": 0.27}, "agreement": "They agree on its sign, and span 0.92 eV (115% of ωB97M-V's).", "of_which_eV": {"zero-point": 0.09, "spin–orbit": 0.0}}, "anion's_vertical_detachment_energy": {"the_ion_is": "loosely held pieces", "eV": {"ωB97M-V": 2.4, "PBE0-D3(BJ)": 2.65, "r²SCAN-D4": 2.73, "B2GP-PLYP-D3(BJ)": 2.19}, "agreement": "They agree on its sign, and span 0.54 eV (22% of ωB97M-V's).", "of_which_eV": {"spin–orbit": 0.0}}, "the_extra_electron's_orbital_in_the_relaxed_anion_in_ωB97M-V": {"percent_on": {"C 2p": 40, "Cr 3d": 30, "O 2p": 18, "beyond the free atoms' filled and partly filled shells": 6}, "rms_radius_Å": 2.0, "without_that_electron_it_is_a": "singlet"}, "notes": ["At the neutral's structure, Cr(CO)5(SMe2)⁻ isn't bound in these calculations, so no vertical affinity is given.", "Cr(CO)5(SMe2)⁻ has 1 stretched or broken Cr–S bond (5.03 Å). Without the long bond, its pieces are C5CrO5 (Hirshfeld charge -0.96) and C2H6S (Hirshfeld charge -0.05).", "A spectrum is unlikely to show the adiabatic value, since that form is so unlike the neutral, and a barrier may lie between them.", "In the search's def2-SVP, the lowest form with the neutral's bonds is a doublet 0.9 eV higher, which may not be a minimum.", "With its dipole of 4.9 D in ωB97M-V, the neutral may hold an electron very weakly at its own structure, farther out than these bases reach."]}, "breaking": {"a_threshold_is": "The least energy that an electron has to bring, for two parts at rest in their lowest forms. An ion can appear later than that, since no barrier or rate of breaking is calculated, and attachment happens only at the molecule's resonances, which aren't calculated either. A negative threshold means that the step gives out energy. To break a bond into neutrals or an ion pair, an electron usually has to excite the molecule first, which can take several eV more than the energy given. Only the breaks that are listed were calculated, and another, such as one within a ligand or the loss of H2 or HX, may need less.", "breaks": [{"parts": [{"species": "Cr(CO)4(SMe2)", "name": "tetracarbonyl(dimethyl sulfide)chromium", "spins": {"Cr(CO)4(SMe2)": "singlet", "Cr(CO)4(SMe2)⁺": "doublet", "Cr(CO)4(SMe2)⁻": "doublet"}, "in_ωB97M-V_eV": {"adiabatic ionisation energy": 6.63, "adiabatic electron affinity, to Cr(CO)4(SMe2)⁻ (rearranged)": 1.78}, "notes": ["Cr(CO)4(SMe2)⁻ has 1 stretched or broken C–S bond (3.52 Å) and 1 new Cr–C contact at a bonding distance (2.18 Å).", "In ωB97M-V a doublet form of Cr(CO)4(SMe2)⁻ with its dimethyl sulfide whole lies 0.63 eV higher at 0 K, and gives an affinity of 1.16 eV."]}, {"species": "CO", "name": "carbon monoxide", "spins": {"CO": "singlet", "CO⁺": "doublet"}, "in_ωB97M-V_eV": {"adiabatic ionisation energy": 14.21}, "notes": ["No form of CO⁻ was found that holds its electron and lies less than 1 eV above CO, in ωB97X-D3(BJ) and without zero-point energy."]}], "thresholds": [{"bond dissociation energy at 0 K": "Cr(CO)5(SMe2) → Cr(CO)4(SMe2) + CO", "eV": {"ωB97M-V": 1.46, "PBE0-D3(BJ)": 1.68, "r²SCAN-D4": 1.73, "B2GP-PLYP-D3(BJ)": 1.76}, "agreement": "They agree on its sign, and span 0.30 eV (21% of ωB97M-V's).", "of_which_eV": {"zero-point": -0.11, "spin–orbit": 0.0}}, {"dissociative ionisation": "e⁻ + Cr(CO)5(SMe2) → Cr(CO)4(SMe2)⁺ + CO + 2 e⁻", "eV": {"ωB97M-V": 8.09, "PBE0-D3(BJ)": 8.68, "r²SCAN-D4": 9.03, "B2GP-PLYP-D3(BJ)": 9.82}, "agreement": "They agree on its sign, and span 1.73 eV (21% of ωB97M-V's).", "of_which_eV": {"zero-point": -0.15, "spin–orbit": 0.0}, "dissociation_energy_of_Cr(CO)5(SMe2)⁺_into_these_in_ωB97M-V_eV": 1.22}, {"dissociative ionisation": "e⁻ + Cr(CO)5(SMe2) → Cr(CO)4(SMe2) + CO⁺ + 2 e⁻", "eV": {"ωB97M-V": 15.67, "PBE0-D3(BJ)": 15.66, "r²SCAN-D4": 15.56, "B2GP-PLYP-D3(BJ)": 15.79}, "agreement": "They agree on its sign, and span 0.23 eV (1% of ωB97M-V's).", "of_which_eV": {"zero-point": -0.1, "spin–orbit": 0.0}, "dissociation_energy_of_Cr(CO)5(SMe2)⁺_into_these_in_ωB97M-V_eV": 8.81}, {"dissociative attachment": "e⁻ + Cr(CO)5(SMe2) → Cr(CO)4(SMe2)⁻ (rearranged) + CO", "eV": {"ωB97M-V": -0.33, "PBE0-D3(BJ)": -0.06, "r²SCAN-D4": -0.14, "B2GP-PLYP-D3(BJ)": 1.26}, "agreement": "They disagree on its sign, and span 1.59 eV (482% of ωB97M-V's).", "of_which_eV": {"zero-point": -0.23, "spin–orbit": 0.0}, "dissociation_energy_of_Cr(CO)5(SMe2)⁻_into_these_in_ωB97M-V_eV": 0.47}, {"ion pair": "e⁻ + Cr(CO)5(SMe2) → Cr(CO)4(SMe2)⁻ (rearranged) + CO⁺ + e⁻", "eV": {"ωB97M-V": 13.89, "PBE0-D3(BJ)": 13.92, "r²SCAN-D4": 13.69, "B2GP-PLYP-D3(BJ)": 15.29}, "agreement": "They agree on its sign, and span 1.60 eV (12% of ωB97M-V's).", "of_which_eV": {"zero-point": -0.23, "spin–orbit": 0.0}}]}, {"parts": [{"species": "Cr(CO)5", "name": "pentacarbonylchromium", "spins": {"Cr(CO)5": "singlet", "Cr(CO)5⁺": "doublet", "Cr(CO)5⁻": "doublet"}, "in_ωB97M-V_eV": {"adiabatic ionisation energy": 7.45, "adiabatic electron affinity": 1.89}}, {"species": "Me2S", "name": "dimethyl sulfide", "spins": {"Me2S": "singlet", "Me2S⁺": "doublet"}, "in_ωB97M-V_eV": {"adiabatic ionisation energy": 8.57}, "notes": ["No form of Me2S⁻ was found that holds its electron and lies less than 1 eV above Me2S, in ωB97X-D3(BJ) and without zero-point energy."]}], "thresholds": [{"bond dissociation energy at 0 K": "Cr(CO)5(SMe2) → Cr(CO)5 + Me2S", "eV": {"ωB97M-V": 1.32, "PBE0-D3(BJ)": 1.47, "r²SCAN-D4": 1.49, "B2GP-PLYP-D3(BJ)": 1.76}, "agreement": "They agree on its sign, and span 0.44 eV (33% of ωB97M-V's).", "of_which_eV": {"zero-point": -0.09, "spin–orbit": 0.0}}, {"dissociative ionisation": "e⁻ + Cr(CO)5(SMe2) → Cr(CO)5⁺ + Me2S + 2 e⁻", "eV": {"ωB97M-V": 8.77, "PBE0-D3(BJ)": 9.45, "r²SCAN-D4": 9.86, "B2GP-PLYP-D3(BJ)": 10.63}, "agreement": "They agree on its sign, and span 1.86 eV (21% of ωB97M-V's).", "of_which_eV": {"zero-point": -0.14, "spin–orbit": 0.0}, "dissociation_energy_of_Cr(CO)5(SMe2)⁺_into_these_in_ωB97M-V_eV": 1.91}, {"dissociative ionisation": "e⁻ + Cr(CO)5(SMe2) → Cr(CO)5 + Me2S⁺ + 2 e⁻", "eV": {"ωB97M-V": 9.89, "PBE0-D3(BJ)": 9.91, "r²SCAN-D4": 9.87, "B2GP-PLYP-D3(BJ)": 10.28}, "agreement": "They agree on its sign, and span 0.41 eV (4% of ωB97M-V's).", "of_which_eV": {"zero-point": -0.13, "spin–orbit": 0.0}, "dissociation_energy_of_Cr(CO)5(SMe2)⁺_into_these_in_ωB97M-V_eV": 3.03}, {"dissociative attachment": "e⁻ + Cr(CO)5(SMe2) → Cr(CO)5⁻ + Me2S", "eV": {"ωB97M-V": -0.56, "PBE0-D3(BJ)": -0.75, "r²SCAN-D4": -0.93, "B2GP-PLYP-D3(BJ)": -0.03}, "agreement": "They leave its sign open, as one is within 0.05 eV of zero, and span 0.90 eV (161% of ωB97M-V's).", "of_which_eV": {"zero-point": -0.11, "spin–orbit": 0.0}, "dissociation_energy_of_Cr(CO)5(SMe2)⁻_into_these_in_ωB97M-V_eV": 0.24}, {"ion pair": "e⁻ + Cr(CO)5(SMe2) → Cr(CO)5⁻ + Me2S⁺ + e⁻", "eV": {"ωB97M-V": 8.0, "PBE0-D3(BJ)": 7.69, "r²SCAN-D4": 7.45, "B2GP-PLYP-D3(BJ)": 8.49}, "agreement": "They agree on its sign, and span 1.04 eV (13% of ωB97M-V's).", "of_which_eV": {"zero-point": -0.15, "spin–orbit": 0.0}}]}], "notes": ["In ωB97M-V the lowest dissociative ionisation here is e⁻ + Cr(CO)5(SMe2) → Cr(CO)4(SMe2)⁺ + CO + 2 e⁻, at 8.09 eV. It's the lowest in the other methods too.", "In ωB97M-V the lowest dissociative attachment here is e⁻ + Cr(CO)5(SMe2) → Cr(CO)5⁻ + Me2S, at -0.56 eV. It's the lowest in the other methods too."]}, "structures": [{"species": "Cr(CO)5(SMe2)", "spin": "singlet", "in_ωB97X-D3(BJ)": {"parts": [{"part": "Cr", "count": 1, "Hirshfeld_charge_e": 0.16}, {"part": "CO", "count": 3, "distances_Å": {"Cr–C": 1.898}, "Hirshfeld_charge_e": -0.07}, {"part": "CO", "count": 1, "distances_Å": {"Cr–C": 1.861}, "Hirshfeld_charge_e": -0.11}, {"part": "CO", "count": 1, "distances_Å": {"Cr–C": 1.909}, "Hirshfeld_charge_e": -0.05}, {"part": "SMe2", "count": 1, "distances_Å": {"Cr–S": 2.398}, "Hirshfeld_charge_e": 0.23}], "angles_degrees": {"C–Cr–C": [89, 90, 91, 178], "C–Cr–S": [89, 90, 91, 179]}, "zero_point_energy_eV": 3.322, "atoms_Å": "Cr 0.000 0.000 0.000; C -1.836 -0.364 0.314; O -2.951 -0.571 0.475; C -0.452 0.734 -1.649; O -0.730 1.181 -2.670; C 0.215 -1.712 -0.778; O 0.347 -2.753 -1.239; C 1.822 0.395 -0.354; O 2.913 0.643 -0.597; C -0.201 1.703 0.840; O -0.326 2.730 1.324; C 2.151 -1.774 2.003; S 0.579 -0.918 2.138; C -0.476 -2.332 2.474; H 2.374 -2.287 2.949; H 2.136 -2.496 1.174; H 2.925 -1.019 1.813; H -1.500 -1.959 2.605; H -0.151 -2.822 3.402; H -0.452 -3.047 1.639"}}, {"species": "Cr(CO)5(SMe2)⁺", "spin": "doublet", "⟨S²⟩_in_ωB97M-V": 0.77, "spins_relaxed": ["doublet", "quartet"], "starts_relaxed": {"by the learned potential": 42, "by DFT": 5}, "in_ωB97X-D3(BJ)": {"parts": [{"part": "Cr", "count": 1, "Hirshfeld_charge_e": 0.25, "Hirshfeld_spin": 0.88}, {"part": "CO", "count": 2, "distances_Å": {"Cr–C": 1.933}, "Hirshfeld_charge_e": 0.02, "Hirshfeld_spin": -0.03}, {"part": "CO", "count": 2, "distances_Å": {"Cr–C": 1.985}, "Hirshfeld_charge_e": 0.11, "Hirshfeld_spin": 0.05}, {"part": "CO", "count": 1, "distances_Å": {"Cr–C": 2.018}, "Hirshfeld_charge_e": 0.13, "Hirshfeld_spin": 0.04}, {"part": "SMe2", "count": 1, "distances_Å": {"Cr–S": 2.373}, "Hirshfeld_charge_e": 0.37, "Hirshfeld_spin": 0.04}], "angles_degrees": {"C–Cr–C": [90, 91, 179], "C–Cr–S": [89, 90, 180]}, "zero_point_energy_eV": 3.274, "atoms_Å": "Cr 0.000 0.000 0.000; C -1.861 -0.381 0.362; O -2.953 -0.605 0.569; C -0.487 0.808 -1.746; O -0.764 1.260 -2.742; C 0.200 -1.793 -0.844; O 0.328 -2.833 -1.263; C 1.867 0.375 -0.331; O 2.961 0.597 -0.530; C -0.190 1.797 0.897; O -0.294 2.798 1.402; C 2.185 -1.771 2.046; S 0.580 -0.967 2.088; C -0.478 -2.355 2.513; H 2.372 -2.224 3.028; H 2.229 -2.539 1.261; H 2.945 -1.000 1.863; H -1.501 -1.977 2.635; H -0.138 -2.770 3.471; H -0.452 -3.132 1.736"}}, {"species": "Cr(CO)5(SMe2)⁻", "spin": "doublet", "⟨S²⟩_in_ωB97M-V": 0.76, "spins_relaxed": ["doublet", "quartet"], "starts_relaxed": {"by the learned potential": 23, "by DFT": 5}, "in_ωB97X-D3(BJ)": {"parts": [{"part": "Cr", "count": 1, "Hirshfeld_charge_e": 0.14, "Hirshfeld_spin": 0.31}, {"part": "CO", "count": 4, "distances_Å": {"Cr–C": 1.876}, "Hirshfeld_charge_e": -0.21, "Hirshfeld_spin": 0.15}, {"part": "CO", "count": 1, "distances_Å": {"Cr–C": 1.816}, "Hirshfeld_charge_e": -0.25, "Hirshfeld_spin": -0.01}, {"part": "SMe2", "count": 1, "distances_Å": {"Cr–S": 5.026}, "Hirshfeld_charge_e": -0.05, "Hirshfeld_spin": 0.06}], "angles_degrees": {"C–Cr–C": [89, 90, 95, 96, 97, 167, 170], "C–Cr–S": [64, 85, 103, 160]}, "zero_point_energy_eV": 3.23, "atoms_Å": "Cr 0.000 0.000 0.000; C -1.754 -0.490 0.451; O -2.843 -0.777 0.724; C -0.464 0.912 -1.500; O -0.761 1.500 -2.460; C -0.135 1.448 1.176; O -0.218 2.344 1.910; C 1.840 0.333 -0.158; O 2.973 0.556 -0.262; C 0.242 -1.673 -0.825; O 0.387 -2.697 -1.347; C 2.045 -0.054 3.641; S 1.026 -0.941 4.829; C -0.585 -0.697 4.068; H 1.913 -0.468 2.631; H 1.791 1.015 3.622; H 3.093 -0.173 3.951; H -0.589 -1.080 3.037; H -1.321 -1.251 4.667; H -0.858 0.368 4.051"}}], "notes_on_the_results": {"doubts": ["ωB97M-V lies 0.67 eV outside the other functionals' range for e⁻ + Cr(CO)5(SMe2) → Cr(CO)5⁺ + Me2S + 2 e⁻ (and over 0.3 eV for the adiabatic ionisation energy and 1 more threshold), so the main value is unsure. In smaller compounds of transition metals where it did so, CCSD(T) usually lay towards the others.", "The double hybrid lies 1.37 eV outside the other functionals' range for e⁻ + Cr(CO)5(SMe2) → Cr(CO)4(SMe2)⁻ (rearranged) + CO⁺ + e⁻ (and over 0.6 eV for the vertical ionisation energy, the adiabatic ionisation energy and 3 more thresholds). Either side may be wrong, as where one determinant describes a species badly.", "The methods disagree on the form of Cr(CO)5(SMe2)⁻: another is lower in ωB97M-V, by up to 0.10 eV.", "In the reference determinant of B2GP-PLYP-D3(BJ), Cr(CO)5(SMe2)⁻ is a mixture of spins (⟨S²⟩ is 1.07, against 0.75 for a pure doublet), which makes B2GP-PLYP-D3(BJ) less sure.", "The methods disagree on the spin of Cr(CO)4(SMe2)⁺: the quartet is lower in ωB97M-V, by up to 0.05 eV. The relaxed Cr(CO)4(SMe2)⁺ is taken as the doublet in every method.", "The methods disagree on the form of Cr(CO)4(SMe2)⁻: another is lower in B2GP-PLYP-D3(BJ), by up to 0.40 eV.", "In the reference determinant of B2GP-PLYP-D3(BJ), Cr(CO)4(SMe2)⁻ is a mixture of spins (⟨S²⟩ is 1.18, against 0.75 for a pure doublet), which makes B2GP-PLYP-D3(BJ) less sure.", "The methods disagree on the spin of Cr(CO)5⁺: the quartet is lower in ωB97M-V, by up to 0.03 eV. The relaxed Cr(CO)5⁺ is taken as the doublet in every method.", "In the reference determinant of B2GP-PLYP-D3(BJ), Cr(CO)5⁻ is a mixture of spins (⟨S²⟩ is 1.06, against 0.75 for a pure doublet), which makes B2GP-PLYP-D3(BJ) less sure."]}, "run_times": ["ωB97X-D3(BJ) relaxations of a neutral species, with its vibrations, and its single points in four functionals and with spin–orbit coupling, and its ions at that structure, its Hartree–Fock orbitals and its dipole in small fields, in PySCF, 2 runs (18 to 20 atoms): 1,837 to 1,841 s each on 16 vCPUs (Intel Xeon).", "search over the ions' shapes, conformers and spins, with the learned potential OrbMol-v2, 4 runs (9 to 20 atoms): 38 to 179 s each on 4 vCPUs (AMD EPYC).", "ωB97X-D3(BJ) relaxations of a cation, with its vibrations, and its single points in four functionals and with spin–orbit coupling, in PySCF, 2 runs (18 to 20 atoms): 2,945 to 3,037 s each on 16 vCPUs (AMD EPYC).", "ωB97X-D3(BJ) relaxations of an anion, with its vibrations, and its single points in four functionals and with spin–orbit coupling, in PySCF, 2 runs (18 to 20 atoms): 2,816 to 4,806 s each on 16 vCPUs (AMD EPYC, Intel Xeon).", "ωB97X-D3(BJ) relaxations of an anion, with its vibrations, and its single points in four functionals and with spin–orbit coupling, in PySCF, 4 runs (11 to 20 atoms): 4,161 to 7,280 s each on 8 vCPUs (AMD EPYC, Intel Xeon).", "ωB97X-D3(BJ) relaxations of a neutral species, with its vibrations, and its single points in four functionals and with spin–orbit coupling, and its ions at that structure, its Hartree–Fock orbitals and its dipole in small fields, in PySCF, 2 runs (2 to 9 atoms): 21 to 157 s each on 4 vCPUs (AMD EPYC).", "ωB97X-D3(BJ) relaxations of a cation, with its vibrations, and its single points in four functionals and with spin–orbit coupling, in PySCF, 2 runs (2 to 9 atoms): 26 to 149 s each on 4 vCPUs (AMD EPYC).", "ωB97X-D3(BJ) relaxations of an anion, in PySCF, 2 runs (2 to 9 atoms): 14 to 109 s each on 4 vCPUs (AMD EPYC).", "ωB97X-D3(BJ) relaxations of a neutral species, with its vibrations, and its single points in four functionals and with spin–orbit coupling, and its ions at that structure, its Hartree–Fock orbitals and its dipole in small fields, in PySCF (11 atoms): 2,384 s on 8 vCPUs (AMD EPYC).", "ωB97X-D3(BJ) relaxations of a cation, with its vibrations, and its single points in four functionals and with spin–orbit coupling, in PySCF (11 atoms): 3,759 s on 8 vCPUs (Intel Xeon)."]}